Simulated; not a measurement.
{"material": "amorphous SiO₂/largely crystalline HfO₂ with an oxide layer of 75% B and 25% P", "family": "dipole layers between amorphous silica and largely crystalline hafnia", "design": {"dopant": "P", "codopant": "B", "share": 75}, "added_cations_1e14_per_cm2": {"B": 5.44, "P": 1.81}, "method": "Learned potentials made this structure. NEP89 quenched the two films, and PET-MAD relaxed them, and then, with every mass set to 25 u, melted the middle of the stack at 5000 K, held it at 3200 K for 4.5 ps, cooled it to 1400 K in 9 ps and then to 100 K, and relaxed it. r²SCAN at 500 eV (PAW, Γ point, dipole correction) then relaxed it for up to 12 steps, towards 0.12 eV/Å. Atoms tagged 0 stayed where the potentials put them, and those tagged 2 moved as one body. The undoped stacks' and crystalline oxides' values were calculated beforehand in the DFT code, with the same PAW files. A threshold shift is the vacuum step of a blank, which is the same stack with a layer of HfO₂, less this stack's. In trials with P alone, no chain of bonds joined the silica to the hafnia in 3 of 16 cells. The shift of such a cell is that of two separate faces with the oxide between them, and not of a bonded gate stack.", "check_against_measurements": "This method missed its check: for six elements, differences between mean shifts were 0.32 V off, where 0.25 was allowed and predicting no change gives 0.44. That supports a large change's direction, and not its size. The other quantities are unchecked. No measured shift was compared for B. No measured shift was compared for P.", "limits": "There is no silicon channel, gate metal or fixed charge, and the layer was put at the interface by hand. The potentials have no explicit long-range electrostatics. PET-MAD's energies favour large dipoles more than r²SCAN's do, so it probably exaggerates differences between layers. The slab's free faces can set its gap. The melt's height is fixed by an assumed volume for each oxide, which the added thickness mostly repeats.", "note": "This is one small glass. Its step scatters from glass to glass by 0.6 to 1.2 V, depending on the layer, so only the mean of many is a prediction. A state's shares are as the DFT code divides it among the atoms, and another division would give other shares.", "zero_of_the_shifts": "The blank only adds HfO₂ to HfO₂, which should shift nothing, yet its vacuum step lies 0.26 ± 0.05 V from that of the stack with no layer, for an unknown cause. So the zero of these shifts is unsure by about that much, and those from the blank were mostly more negative than the measured ones.", "threshold_shift_of_all_cells_V": {"mean": -0.31, "standard_error": 0.099, "cells": 124, "mean_from_the_stack_with_no_layer": -0.061}, "r2SCAN": {"vacuum_step_hafnia_less_silica_eV": -1.689, "slab_gap_eV": 3.921, "highest_filled_state_shares": {"O": 0.94, "Si": 0.01, "Hf": 0.0, "P": 0.05, "B": 0.0}, "lowest_empty_state_shares": {"O": 0.4, "Si": 0.0, "Hf": 0.6, "P": 0.0, "B": 0.0}, "threshold_shift_V": 0.773, "largest_force_left_eV_per_angstrom": 0.08, "dopants": {"B": {"effective_coordination_number": 2.96, "oxygen_bond_angstrom": 1.37, "share_of_its_oxygens_on_Si": 0.25, "share_of_its_oxygens_on_Hf": 0.56}, "P": {"effective_coordination_number": 3.89, "oxygen_bond_angstrom": 1.536, "share_of_its_oxygens_on_Si": 0.38, "share_of_its_oxygens_on_Hf": 0.38}}, "Si_O_Si_bridges": 44, "oxygens_on_one_Si": 8, "O_O_bonds": 0}, "structure_from_the_learned_potentials": {"cell_angstrom": [10.5, 10.5, 30.0], "elements": "O O O O O O O O O O Si O O Si O Si O Si Si Si O O Si O Si Si O O O O O O O O O Si Si Si Si O O O O Si Si Si Si O O O O O O Si O Si Si Si O Si Si O O O Si O O O O O O O O O Hf O O Hf O O O O Hf Hf O Hf Hf O O O O O O O Hf Hf Hf O O O Hf O O O O Hf O O O O O Hf Hf O O O O Hf O O O Hf Hf O O Hf Hf O O O Hf O Hf O O Hf Hf O Hf O Hf O O O O O O O O P B O O B B O O P O O B O B B O O", "tags": "1111110101100110011011001100011111101000000011001010110101000101010000002122121222221111211211111221122111122212122222112121221122222111112122111111111111111111111111", "positions_angstrom": [[1.574, 7.022, 11.543], [3.905, 7.02, 13.072], [9.451, 10.036, 11.314], [1.312, 0.428, 10.385], [10.254, 5.063, 11.521], [2.312, 4.915, 12.818], [4.453, 9.65, 7.229], [0.149, 2.399, 11.585], [8.537, 1.467, 6.78], [9.161, 7.078, 11.26], [2.896, 6.199, 12.045], [7.376, 3.233, 5.467], [0.946, 4.693, 7.469], [3.415, 1.718, 13.081], [5.714, 10.447, 10.916], [6.876, 3.673, 9.39], [5.668, 2.308, 6.992], [5.848, 0.171, 12.5], [1.488, 2.012, 10.718], [7.638, 4.477, 6.508], [7.636, 4.695, 10.442], [6.951, 2.125, 9.915], [7.037, 1.801, 6.252], [3.736, 7.984, 9.288], [2.048, 3.97, 14.107], [10.37, 10.266, 10.004], [4.227, 7.091, 6.881], [0.634, 2.072, 7.06], [2.06, 8.692, 7.362], [8.826, 8.922, 13.683], [3.261, 2.908, 14.152], [3.809, 5.842, 10.744], [7.405, 0.388, 12.817], [9.895, 0.961, 13.478], [8.219, 7.332, 15.865], [10.15, 5.696, 7.492], [7.672, 8.234, 14.624], [1.544, 3.213, 7.798], [5.978, 0.838, 9.639], [6.539, 0.26, 5.875], [0.088, 8.867, 9.194], [5.784, 6.479, 8.857], [7.687, 3.846, 8.006], [4.573, 2.698, 8.118], [5.33, 7.791, 12.805], [4.762, 6.954, 10.021], [0.469, 8.68, 7.612], [9.09, 5.178, 6.367], [5.658, 7.575, 11.226], [5.279, 3.87, 9.032], [5.145, 9.362, 13.139], [10.352, 9.984, 6.836], [2.804, 2.185, 11.639], [8.91, 10.303, 12.821], [9.738, 0.863, 8.967], [0.061, 6.615, 12.06], [5.798, 6.813, 7.25], [9.028, 5.572, 10.516], [4.536, 1.378, 9.074], [9.944, 0.983, 7.366], [3.575, 8.362, 7.698], [6.602, 7.365, 13.735], [6.461, 5.6, 6.421], [2.034, 4.799, 15.455], [6.073, 9.755, 7.092], [4.995, 1.446, 12.965], [9.519, 5.755, 8.986], [6.605, 8.215, 6.94], [3.15, 3.108, 7.457], [6.627, 10.364, 8.507], [1.504, 2.949, 9.386], [10.481, 7.232, 7.095], [4.48, 1.33, 22.716], [7.852, 4.304, 19.365], [0.978, 8.051, 24.105], [0.976, 9.305, 22.522], [6.342, 0.287, 20.845], [6.227, 5.466, 23.005], [2.732, 0.169, 20.977], [0.98, 6.579, 22.718], [6.226, 4.092, 24.475], [7.974, 9.307, 22.522], [9.728, 5.468, 23.005], [4.48, 2.799, 24.107], [3.452, 1.014, 18.274], [0.996, 2.645, 20.765], [1.251, 1.006, 17.535], [9.612, 2.654, 21.078], [7.978, 6.582, 22.715], [6.144, 7.066, 16.954], [3.138, 2.733, 20.508], [0.981, 4.054, 22.525], [1.192, 9.172, 14.003], [6.059, 5.42, 20.937], [3.592, 9.637, 17.5], [0.991, 6.393, 20.139], [1.005, 9.591, 20.253], [2.73, 1.652, 24.533], [2.728, 4.093, 24.484], [1.578, 2.942, 17.5], [7.753, 2.794, 20.479], [9.723, 1.653, 24.532], [2.73, 6.903, 24.533], [5.629, 2.717, 20.085], [0.812, 1.135, 19.468], [2.248, 6.237, 16.753], [1.673, 9.564, 18.286], [6.227, 9.343, 24.481], [7.978, 1.335, 22.707], [4.478, 6.582, 22.714], [4.539, 9.35, 19.317], [9.726, 0.217, 23.006], [4.359, 4.362, 20.147], [6.227, 6.901, 24.532], [9.728, 6.903, 24.531], [4.484, 9.306, 22.52], [4.475, 4.054, 22.524], [2.728, 0.217, 23.005], [2.904, 5.567, 20.933], [9.7, 5.655, 20.909], [0.977, 1.33, 22.722], [4.465, 7.806, 20.578], [4.48, 8.051, 24.105], [10.277, 8.018, 20.09], [2.728, 9.344, 24.474], [7.978, 2.801, 24.101], [4.327, 1.065, 20.072], [3.188, 4.539, 18.319], [7.978, 4.059, 22.519], [6.232, 1.65, 24.53], [7.977, 8.052, 24.106], [9.726, 4.095, 24.477], [6.23, 0.214, 23.004], [4.89, 6.525, 18.997], [9.652, 10.376, 20.955], [7.897, 6.139, 20.064], [7.88, 9.579, 20.374], [7.246, 0.864, 16.751], [0.978, 2.803, 24.109], [8.207, 9.672, 18.325], [2.729, 5.465, 23.01], [9.723, 9.344, 24.478], [6.766, 7.928, 20.478], [1.04, 6.39, 18.2], [8.194, 1.521, 18.955], [1.364, 7.51, 15.615], [1.1, 4.167, 19.471], [2.45, 7.975, 20.467], [9.751, 0.785, 17.087], [10.017, 2.5, 13.025], [6.431, 10.361, 16.161], [8.152, 6.747, 18.2], [0.159, 7.009, 13.634], [7.549, 7.034, 17.045], [2.001, 10.166, 14.529], [7.01, 9.536, 15.288], [3.866, 7.505, 17.114], [8.395, 0.593, 17.761], [2.608, 0.417, 13.573], [8.755, 3.211, 13.103], [0.886, 7.899, 14.42], [5.151, 10.26, 16.481], [1.981, 3.861, 18.41], [5.036, 6.997, 17.719], [0.678, 3.064, 13.933], [2.196, 10.429, 15.886]]}, "structure_after_r2SCAN": {"cell_angstrom": [10.5, 10.5, 30.0], "elements": "O O O O O O O O O O Si O O Si O Si O Si Si Si O O Si O Si Si O O O O O O O O O Si Si Si Si O O O O Si Si Si Si O O O O O O Si O Si Si Si O Si Si O O O Si O O O O O O O O O Hf O O Hf O O O O Hf Hf O Hf Hf O O O O O O O Hf Hf Hf O O O Hf O O O O Hf O O O O O Hf Hf O O O O Hf O O O Hf Hf O O Hf Hf O O O Hf O Hf O O Hf Hf O Hf O Hf O O O O O O O O P B O O B B O O P O O B O B B O O", "tags": "1111110101100110011011001100011111101000000011001010110101000101010000002122121222221111211211111221122111122212122222112121221122222111112122111111111111111111111111", "positions_angstrom": [[1.504, 6.989, 11.514], [3.808, 6.981, 13.029], [9.397, 10.002, 11.31], [1.284, 0.408, 10.399], [10.188, 5.035, 11.503], [2.252, 4.852, 12.741], [4.453, 9.65, 7.229], [0.07, 2.362, 11.527], [8.537, 1.467, 6.78], [9.112, 7.074, 11.222], [2.826, 6.156, 11.99], [7.376, 3.233, 5.467], [0.946, 4.693, 7.469], [3.317, 1.69, 13.08], [5.658, 10.447, 10.901], [6.876, 3.673, 9.39], [5.668, 2.308, 6.992], [5.753, 0.144, 12.485], [1.444, 1.997, 10.701], [7.638, 4.477, 6.508], [7.597, 4.709, 10.437], [6.954, 2.123, 9.916], [7.037, 1.801, 6.252], [3.736, 7.984, 9.288], [1.923, 3.939, 14.036], [10.34, 10.252, 10.01], [4.227, 7.091, 6.881], [0.634, 2.072, 7.06], [2.06, 8.692, 7.362], [8.691, 8.929, 13.74], [3.119, 2.863, 14.168], [3.749, 5.812, 10.692], [7.313, 0.359, 12.794], [9.804, 0.939, 13.447], [7.95, 7.361, 15.898], [10.15, 5.696, 7.492], [7.48, 8.251, 14.625], [1.544, 3.213, 7.798], [5.978, 0.838, 9.639], [6.539, 0.26, 5.875], [0.088, 8.867, 9.194], [5.784, 6.479, 8.857], [7.687, 3.846, 8.006], [4.573, 2.698, 8.118], [5.224, 7.76, 12.776], [4.731, 6.924, 10.003], [0.469, 8.68, 7.612], [9.09, 5.178, 6.367], [5.607, 7.534, 11.218], [5.279, 3.87, 9.032], [5.025, 9.333, 13.081], [10.352, 9.984, 6.836], [2.742, 2.195, 11.64], [8.814, 10.269, 12.807], [9.738, 0.863, 8.967], [-0.006, 6.586, 12.02], [5.798, 6.813, 7.25], [8.984, 5.571, 10.494], [4.536, 1.378, 9.074], [9.944, 0.983, 7.366], [3.575, 8.362, 7.698], [6.483, 7.339, 13.709], [6.461, 5.6, 6.421], [1.82, 4.816, 15.346], [6.073, 9.755, 7.092], [4.898, 1.406, 12.993], [9.519, 5.755, 8.986], [6.605, 8.215, 6.94], [3.15, 3.108, 7.457], [6.627, 10.364, 8.507], [1.504, 2.949, 9.386], [10.481, 7.232, 7.095], [3.936, 1.212, 22.568], [7.302, 4.191, 19.257], [0.434, 7.934, 23.958], [0.431, 9.187, 22.374], [5.816, 0.18, 20.705], [5.682, 5.349, 22.857], [2.181, 0.07, 20.827], [0.436, 6.462, 22.57], [5.682, 3.974, 24.327], [7.43, 9.189, 22.375], [9.183, 5.351, 22.857], [3.935, 2.682, 23.959], [2.974, 0.934, 18.122], [0.444, 2.53, 20.603], [0.697, 0.927, 17.356], [9.072, 2.533, 20.979], [7.433, 6.465, 22.567], [5.795, 7.098, 16.87], [2.593, 2.621, 20.38], [0.437, 3.936, 22.378], [1.03, 9.121, 13.827], [5.505, 5.294, 20.808], [3.102, 9.588, 17.316], [0.464, 6.285, 19.993], [0.484, 9.483, 20.072], [2.185, 1.534, 24.385], [2.183, 3.975, 24.336], [1.061, 2.858, 17.334], [7.211, 2.682, 20.366], [9.179, 1.536, 24.385], [2.185, 6.786, 24.385], [5.088, 2.598, 19.942], [0.267, 1.038, 19.293], [1.894, 6.193, 16.702], [1.174, 9.499, 18.107], [5.683, 9.226, 24.333], [7.434, 1.217, 22.559], [3.934, 6.464, 22.566], [4.018, 9.262, 19.169], [9.181, 0.1, 22.858], [3.823, 4.234, 20.019], [5.682, 6.783, 24.384], [9.183, 6.785, 24.383], [3.94, 9.188, 22.372], [3.931, 3.937, 22.376], [2.183, 0.1, 22.857], [2.379, 5.467, 20.782], [9.174, 5.543, 20.777], [0.432, 1.212, 22.574], [3.943, 7.716, 20.422], [3.935, 7.933, 23.957], [9.773, 7.915, 19.931], [2.184, 9.226, 24.326], [7.433, 2.684, 23.954], [3.794, 0.954, 19.936], [2.666, 4.447, 18.191], [7.434, 3.941, 22.372], [5.688, 1.532, 24.382], [7.433, 7.934, 23.958], [9.182, 3.977, 24.329], [5.686, 0.097, 22.857], [4.454, 6.447, 18.845], [9.117, 10.261, 20.805], [7.356, 6.01, 19.973], [7.348, 9.473, 20.223], [6.639, 0.838, 16.706], [0.433, 2.685, 23.962], [7.662, 9.589, 18.169], [2.184, 5.347, 22.862], [9.178, 9.227, 24.33], [6.24, 7.824, 20.362], [0.59, 6.313, 18.063], [7.684, 1.417, 18.861], [1.126, 7.58, 15.586], [0.566, 4.056, 19.316], [1.929, 7.876, 20.31], [9.182, 0.724, 16.932], [9.908, 2.465, 12.948], [5.961, 10.29, 16.025], [7.736, 6.671, 18.172], [0.029, 6.945, 13.595], [7.195, 7.03, 17.007], [1.749, 10.16, 14.384], [6.736, 9.54, 15.232], [3.498, 7.472, 16.988], [7.842, 0.525, 17.639], [2.477, 0.386, 13.502], [8.631, 3.151, 12.994], [0.708, 7.889, 14.347], [4.662, 10.104, 16.214], [1.452, 3.768, 18.255], [4.663, 6.978, 17.597], [0.546, 3.048, 13.86], [1.755, 10.451, 15.746]]}, "run_times": ["melt and quench of 2 cells with the learned potential PET-MAD, 64 runs (166 atoms): 1,981 to 5,864 s each on 4 vCPUs (AMD EPYC, Intel Xeon).", "r²SCAN relaxation, 127 runs (166 atoms): 99 to 917 s each on 16 vCPUs (AMD EPYC, Intel Xeon).", "HSE06 single point, 4 runs (166 atoms): 399 to 1,049 s each on 16 vCPUs (AMD EPYC, Intel Xeon)."]}